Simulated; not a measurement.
{"formula": "Tl3InF6", "space_group": "Fm-3m", "property": "Bader charges", "method": {"name": "r²SCAN, with Bader's analysis of the density", "program": "our DFT code", "known_error": "In our tests on over 100 crystals, our DFT code's and VASP's mean charges of an element differed by 0.01 e in the median, and by about 0.3 e at most, in perchlorates, where our DFT code's match a calculation with all the electrons."}, "notes": ["A Bader charge is not an oxidation state: in a salt it's usually smaller, and in an alloy it also counts how the atoms share the space.", "Our own script averages the atoms' charges, and gives any maximum of the density on a bond between two like atoms of a non-metal or metalloid to those atoms.", "The values leave out spin–orbit coupling.", "The remaining notes are on the crystal's structure and ground state.", "Without spin–orbit coupling, the gap in r²SCAN of a halide of Tl or Pb is typically about 10% too narrow.", "With spin–orbit coupling a gap in r²SCAN is usually too narrow, so it needn't be nearer the real one than the gap without."], "structure": {"cell": {"a": 9.303}, "sites": [["Tl", "4a", 0, 0, 0], ["Tl", "8c", 0.25, 0.25, 0.25], ["In", "4b", 0.5, 0.5, 0.5], ["F", "24e", 0.2776, 0, 0]], "relaxed_in": "r²SCAN", "starting_structure": "a calculated one from the Materials Cloud three-dimensional crystals database, as copied in the data set Massive Atomic Diversity"}, "values": {"mean_charges_e": {"Tl": 0.9, "In": 2.16, "F": -0.81}, "mean_basin_volumes_Å3": {"Tl": 30.7, "In": 10.9, "F": 16.4}}, "ground_state": {"method": "r²SCAN", "program": "our DFT code", "energy_above_hull_meV_per_atom": 54, "magnetic_order": "none"}, "notes_on_the_results": {"notes": ["The remaining notes are on the crystal's structure and ground state.", "Another structure of this formula, one from Alexandria in space group P2_1/c, lies 54 meV per atom below the crystal."]}, "run_times": {"this_property": ["Our DFT code, r²SCAN single point with Bader charges (10 atoms, 6×6×6 k-mesh): 9 s on 4 vCPUs (AMD EPYC)."]}}